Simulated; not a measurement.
{"formula": "Ce3PtIn11", "space_group": "P4/mmm", "property": "magnetic moments under pressure", "method": {"name": "r²SCAN, from cells of slightly less and more volume with the shape and atoms relaxed, at 0 K", "program": "dft", "known_error": "In our tests of r²SCAN on three strongly magnetic metals, the net moment's fall with pressure was within 12% of the measured one in two of them, but three times too small in YFe₂, and in 29 crystals whose d ln m/d ln V was 1 or more, another meta-GGA found no magnetic order in half, and typically differed by a factor of two in the rest."}, "notes": ["The values leave out spin–orbit coupling.", "The remaining notes are on the crystal's structure and ground state.", "r²SCAN leaves the 4f electron of trivalent Ce at the Fermi level, which can make an insulator a metal. A partly filled 4f shell has several states in r²SCAN, and a calculation can end in one that is up to 0.1 eV per atom above the lowest.", "r²SCAN can give a metal moments that are too large, or that the real one lacks, and can choose the wrong order."], "caution": "Some of these results are doubtful; see the notes after them.", "structure": {"cell": {"a": 4.719, "c": 16.9}, "sites": [["Ce", "1a", 0, 0, 0], ["Ce", "2g", 0, 0, 0.2776], ["Pt", "1b", 0, 0, 0.5], ["In", "1c", 0.5, 0.5, 0], ["In", "2h", 0.5, 0.5, 0.2784], ["In", "4i", 0, 0.5, 0.1381], ["In", "4i", 0, 0.5, 0.411]], "relaxed_in": "r²SCAN", "starting_structure": "a calculated one from the Open Quantum Materials Database"}, "values": {"log_moment_slope_with_log_volume": null, "hydrostatic_bulk_modulus_GPa": null}, "ground_state": {"method": "r²SCAN", "program": "dft", "energy_above_hull_meV_per_atom": 0, "magnetic_order": "antiferromagnetic"}, "notes_on_the_results": {"notes": ["Under pressure the cell's shape doesn't follow smoothly, so the numbers that follow may be far off, and don't count as results. With 2% less and more volume (steps of 0.02 in ln V), and the shape and atoms relaxed, in the same magnetic order, the pressure changes by +1.33 and −1.18 GPa, which is a bulk modulus of 62.7 GPa. Each 1% of volume changes a by 0.31% and c by 0.39%. The integral of the spin density's size, which is 0.24 μB per atom, changes by −1.63% when squeezed and by +1.33% when stretched, so d ln m/d ln V is 0.74.", "Its elastic constants didn't settle whether the structure is mechanically stable, and these results are for it with its symmetry kept.", "The remaining notes are on the crystal's structure and ground state.", "A further run with spin–orbit coupling ended with markedly other moments than the ground state's, which may or may not be the coupling's doing."]}, "run_times": {"this_property": ["r²SCAN relaxation in a fixed cell, 5 runs (30 atoms, 128 k-points, spin-polarised): from 4.1 min (3 steps) to 15 min (4 steps) on 16 vCPUs, summing to 47 min.", "r²SCAN relaxation in a fixed cell, 3 runs (30 atoms, 128 k-points, spin-polarised): from 14 min (4 steps) to 23 min (3 steps) on 32 vCPUs, summing to 52 min.", "r²SCAN relaxation in a fixed cell, with its SCF unconverged, 2 runs (30 atoms, 128 k-points, spin-polarised): 7.5 to 7.6 min each on 16 vCPUs (Intel Xeon).", "Together these used 44 vCPU-hours."]}}